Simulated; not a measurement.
{"formula": "LaIrF6", "space_group": "P-31c", "property": "spin–orbit splittings at the band edges", "method": {"name": "r²SCAN with spin–orbit coupling", "program": "dft", "known_error": "In our tests on 11 semiconductors with no atom heavier than tellurium, r²SCAN's split-off energies were typically 5% under the measured ones (in Carrier and Wei, arXiv:cond-mat/0403409), while its gaps are usually too narrow, and its spin splittings have had only one test against measurement (Sakano et al., arXiv:1205.3005)."}, "notes": ["The bands, and so the gap, were made self-consistent with spin–orbit coupling, with no atom moved.", "The crystal has an inversion, which with time reversal keeps every level twofold, so no band's spins are split.", "Coordinates of k are in the reciprocal axes of the conventional cell.", "The remaining notes are on the crystal's structure and ground state.", "In our tests on compounds of Rh, Ir, Pd, Pt or Au with oxygen or a halogen, the gap in r²SCAN was typically 30 to 50% narrower than HSE06's, which may itself be too wide.", "With spin–orbit coupling a gap in r²SCAN is usually too narrow, so it needn't be nearer the real one than the gap without."], "structure": {"cell": {"a": 5.308, "c": 10.363}, "sites": [["La", "2c", "1/3", "2/3", 0.25], ["Ir", "2b", 0, 0, 0], ["F", "12i", -0.0108, 0.2949, 0.1174]], "relaxed_in": "r²SCAN", "starting_structure": "a calculated one from the Alexandria database"}, "values": {"r²SCAN_gap_without_the_coupling_eV": 3.0, "r²SCAN_gap_with_the_coupling_eV": 2.68, "valence_top_at": "Γ", "conduction_bottom_at": "near k = (0.19, 0.19, 0.28)", "valence_spin_splitting_meV": 0, "valence_spin_splitting_coefficient_α_eV_Å": 0, "conduction_spin_splitting_meV": 0, "conduction_spin_splitting_coefficient_α_eV_Å": 0}, "ground_state": {"method": "r²SCAN", "program": "dft", "energy_above_hull_meV_per_atom": 92, "magnetic_order": "none"}, "notes_on_the_results": {"notes": ["Without the coupling, the valence edge at M has three levels within 61 meV. With it, the second pair of levels there lies 45 meV lower than the first, and the third 704 meV lower. The closest fit to one threefold level has a split-off energy of 680 meV. That doesn't count as a value, since without the coupling another level lies only 7.4 meV beyond them, and may be among those pairs.", "Without the coupling, the conduction edge isn't a threefold level that lies clear of the other bands, so it gets no split-off energy."]}, "run_times": {"this_property": ["r²SCAN+SOC single point with band energies (16 atoms, 48 k-points, with a search for the band edges over many further k-points): 15 s on 16 vCPUs (AMD EPYC)."]}}